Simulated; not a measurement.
{"formula": "LaTmO3", "space_group": "Pnma", "property": "band gap", "method": {"name": "HSE06, without phonons or spin–orbit coupling", "program": "our DFT code"}, "notes": ["HSE06's band edges were sought on its k-mesh, at points where the ground state's bands lie at or near their edges, and where its own levels pointed to a narrower gap. So a place that symmetry doesn't fix is usually taken from those bands, and is only rough.", "Real 4f levels can lie within the gap, and absorb light below it.", "Coordinates of k are in the reciprocal axes of the conventional cell.", "The remaining notes are on the crystal's structure and ground state.", "Tm is calculated as trivalent, with its 4f electrons held in the core, so their moment and levels are left out. Its PAW file is pslibrary's, regenerated with an added f projector that was set by agreement with VASP.", "Tm's empty 4f level may really lie below the conduction band, and narrow the gap."], "caution": "The crystal's structure or ground state is in some doubt; see the notes after the results.", "values": {"band_gap_eV": 6.45, "gap_type": "direct", "valence_top_at": "near k = (0.13, 0.04, 0.3)", "conduction_bottom_at": "near k = (0.13, 0.04, 0.3)", "least_direct_gap_eV": 6.45}, "structure": {"cell": {"a": 6.017, "b": 8.394, "c": 5.828}, "sites": [["La", "4c", 0.0487, 0.25, 0.4854], ["Tm", "4a", 0, 0, 0], ["O", "4c", 0.4485, 0.25, 0.6212], ["O", "8d", 0.196, 0.5645, 0.6944]], "relaxed_in": "r²SCAN", "starting_structure": "a calculated one from the Materials Project"}, "ground_state": {"method": "r²SCAN", "program": "our DFT code", "energy_above_hull_meV_per_atom": 0, "band_gap_eV": 5.03, "magnetic_order_without_4f_moments": "none"}, "notes_on_the_results": {"notes": ["The remaining notes are on the crystal's structure and ground state.", "Learned potentials relaxed some other structures of this formula and put them higher, and DFT didn't calculate them, so one may still be lower."], "on_the_method": {"known_error": "In our tests on 19 crystals other than halides to which it gave over 6 eV, HSE06 missed the measured gap, mostly an edge of absorption, by 0.65 eV on average, and was usually too narrow."}}, "run_times": {"this_property": ["Our DFT code, HSE06 single point with band energies (20 atoms, 24 k-points, bands at 6 k-points): 2.0 min on 16 vCPUs (AMD EPYC)."]}}